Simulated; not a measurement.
{"series": "Core levels of the products of the adsorption of the compounds MCl4 on bare Co(0001)", "what_changes": "the central atom M", "about": "These values are gathered from the members' own records, and the series may have further members that aren't given here. A pair of members is compared in the methods that have both. The methods disagree on it if two put it in opposite orders, each by more than any stated margin, and it's otherwise too close to tell if one is within that margin. Signs are counted likewise. A percentage is null where the mean size is within the margin. Agreement between methods doesn't show that they're right.", "quantities": [{"quantity": "shift of the named atom's line from the free molecule's, in eV", "methods_and_checks": ["Plane-wave PAW DFT in VASP 6.6.1, as the difference of total energies with and without a core hole, corrected on a surface for the hole's periodic images. Each functional takes the same structure, which r²SCAN+rVV10 in our DFT code relaxed, mostly from a learned potential's proposal. Each element's binding energies are tied to one measured line, so the functionals' agreement on their size shows little, and it's their changes between members that test them. The runs have a frozen core, and on our test molecules r²SCAN's 2p shifts of Al, Si, P and S were on average 6 to 7% larger than all-electron PySCF's, by up to 0.6 eV, and some metals' were off by as large a share or more. A small shift whose initial- and final-state parts nearly cancel can be off by a larger one. A member with unlike atoms of an element gives the sort that its note names. Unless the quantity names an element, that atom can be of another element from one member to the next, as the one that binds comes first. Outside metals each face has its own zero, its vacuum level, so a change of binding energy between faces includes that of their potentials, and spectra wouldn't show it as it stands. Members can differ in their site and coverage, and their own records have the known errors."], "members": [{"member": "SiCl4", "note": "2p3/2 of Si in Cl2Si, bonded to 2 Cl, and to 2 Co of the surface; counted from free SiCl4's Si bonded to 4 Cl; its sort is unchecked against measurements", "r²SCAN": -4.75, "RPBE": -4.66, "PBEsol": -4.34}, {"member": "GeCl4", "note": "3d5/2 of Ge, bonded to 4 Co of the surface; counted from free GeCl4's Ge bonded to 4 Cl; its sort is unchecked against measurements", "r²SCAN": -5.97, "RPBE": -5.79, "PBEsol": -5.48}, {"member": "SnCl4", "note": "3d5/2 of Sn, bonded to 3 Co of the surface; counted from free SnCl4's Sn bonded to 4 Cl; its sort is unchecked against measurements", "r²SCAN": -5.28, "RPBE": -5.14, "PBEsol": -4.86}], "agreement": {"margin": 0.1, "all methods": {"on_each_member's_sign": {"agree": 3, "disagree": 0}, "on_each_pair's_order": {"agree": 3, "disagree": 0}}, "RPBE against r²SCAN": {"on_each_member's_sign": {"agree": 3, "disagree": 0}, "on_each_pair's_order": {"agree": 3, "disagree": 0}, "mean_difference": 0.137, "mean_absolute_difference_as_percent_of_the_mean_size": 2.6, "mean_absolute_difference_in_changes_between_members_as_percent_of_their_mean_size": 7.4}, "PBEsol against r²SCAN": {"on_each_member's_sign": {"agree": 3, "disagree": 0}, "on_each_pair's_order": {"agree": 3, "disagree": 0}, "mean_difference": 0.44, "mean_absolute_difference_as_percent_of_the_mean_size": 8.2, "mean_absolute_difference_in_changes_between_members_as_percent_of_their_mean_size": 6.6}}}, {"quantity": "Cl 2p3/2 binding energy from the Fermi level, in eV", "methods_and_checks": ["Plane-wave PAW DFT in VASP 6.6.1, as the difference of total energies with and without a core hole, corrected on a surface for the hole's periodic images. Each functional takes the same structure, which r²SCAN+rVV10 in our DFT code relaxed, mostly from a learned potential's proposal. Each element's binding energies are tied to one measured line, so the functionals' agreement on their size shows little, and it's their changes between members that test them. The runs have a frozen core, and on our test molecules r²SCAN's 2p shifts of Al, Si, P and S were on average 6 to 7% larger than all-electron PySCF's, by up to 0.6 eV, and some metals' were off by as large a share or more. A small shift whose initial- and final-state parts nearly cancel can be off by a larger one. A member with unlike atoms of an element gives the sort that its note names. Unless the quantity names an element, that atom can be of another element from one member to the next, as the one that binds comes first. Outside metals each face has its own zero, its vacuum level, so a change of binding energy between faces includes that of their potentials, and spectra wouldn't show it as it stands. Members can differ in their site and coverage, and their own records have the known errors."], "members": [{"member": "SiCl4", "note": "2p3/2 of Cl, bonded to 3 Co of the surface; its sort is unchecked against measurements", "r²SCAN": 198.63, "RPBE": 198.67, "PBEsol": 198.7}, {"member": "GeCl4", "note": "2p3/2 of Cl, bonded to 3 Co of the surface; its sort is unchecked against measurements", "r²SCAN": 198.63, "RPBE": 198.64, "PBEsol": 198.66}, {"member": "SnCl4", "note": "2p3/2 of Cl, bonded to 3 Co of the surface; its sort is unchecked against measurements", "r²SCAN": 198.66, "RPBE": 198.68, "PBEsol": 198.7}], "agreement": {"margin": 0.1, "all methods": {"on_each_member's_sign": {"agree": 3, "disagree": 0}, "on_each_pair's_order": {"agree": 0, "disagree": 0, "too_close_to_tell": 3}}, "RPBE against r²SCAN": {"on_each_member's_sign": {"agree": 3, "disagree": 0}, "on_each_pair's_order": {"agree": 0, "disagree": 0, "too_close_to_tell": 3}, "mean_difference": 0.0233, "mean_absolute_difference_as_percent_of_the_mean_size": 0.0, "mean_absolute_difference_in_changes_between_members_as_percent_of_their_mean_size": null}, "PBEsol against r²SCAN": {"on_each_member's_sign": {"agree": 3, "disagree": 0}, "on_each_pair's_order": {"agree": 0, "disagree": 0, "too_close_to_tell": 3}, "mean_difference": 0.0467, "mean_absolute_difference_as_percent_of_the_mean_size": 0.0, "mean_absolute_difference_in_changes_between_members_as_percent_of_their_mean_size": null}}}, {"quantity": "shift from the substrate's own line, of a surface atom that the species has changed, in eV", "methods_and_checks": ["Plane-wave PAW DFT in VASP 6.6.1, as the difference of total energies with and without a core hole, corrected on a surface for the hole's periodic images. Each functional takes the same structure, which r²SCAN+rVV10 in our DFT code relaxed, mostly from a learned potential's proposal. Each element's binding energies are tied to one measured line, so the functionals' agreement on their size shows little, and it's their changes between members that test them. The runs have a frozen core, and on our test molecules r²SCAN's 2p shifts of Al, Si, P and S were on average 6 to 7% larger than all-electron PySCF's, by up to 0.6 eV, and some metals' were off by as large a share or more. A small shift whose initial- and final-state parts nearly cancel can be off by a larger one. A member with unlike atoms of an element gives the sort that its note names. Unless the quantity names an element, that atom can be of another element from one member to the next, as the one that binds comes first. Outside metals each face has its own zero, its vacuum level, so a change of binding energy between faces includes that of their potentials, and spectra wouldn't show it as it stands. Members can differ in their site and coverage, and their own records have the known errors."], "members": [{"member": "SiCl4", "note": "2p3/2 of surface Co bonded to 9 Co, and to Si of the species; its own record has a doubt; its sort is unchecked against measurements", "r²SCAN": 0.02, "RPBE": 0.03, "PBEsol": 0.0}, {"member": "GeCl4", "note": "2p3/2 of surface Co bonded to 9 Co, and to Ge of the species; its own record has a doubt; its sort is unchecked against measurements", "r²SCAN": -0.06, "RPBE": -0.11, "PBEsol": -0.13}, {"member": "SnCl4", "note": "2p3/2 of surface Co bonded to 9 Co, and to Cl of the species; its own record has a doubt; its sort is unchecked against measurements", "r²SCAN": -0.14, "RPBE": -0.21, "PBEsol": -0.22}], "agreement": {"margin": 0.1, "all methods": {"on_each_member's_sign": {"agree": 1, "disagree": 0, "too_close_to_tell": 2}, "on_each_pair's_order": {"agree": 1, "disagree": 0, "too_close_to_tell": 2}}, "RPBE against r²SCAN": {"on_each_member's_sign": {"agree": 1, "disagree": 0, "too_close_to_tell": 2}, "on_each_pair's_order": {"agree": 1, "disagree": 0, "too_close_to_tell": 2}, "mean_difference": -0.0367, "mean_absolute_difference_as_percent_of_the_mean_size": null, "mean_absolute_difference_in_changes_between_members_as_percent_of_their_mean_size": 50.0}, "PBEsol against r²SCAN": {"on_each_member's_sign": {"agree": 1, "disagree": 0, "too_close_to_tell": 2}, "on_each_pair's_order": {"agree": 1, "disagree": 0, "too_close_to_tell": 2}, "mean_difference": -0.0567, "mean_absolute_difference_as_percent_of_the_mean_size": null, "mean_absolute_difference_in_changes_between_members_as_percent_of_their_mean_size": 37.5}}}]}